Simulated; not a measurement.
{"property": "core-level binding energies and their shifts (XPS)", "surface": "hydroxylated monoclinic ZrO₂(-111), with 4.5 bridging OH per nm²", "species": "AlMe2(OiPr) (isopropoxodimethylaluminium), adsorbed whole. Its O is bonded to 1 Zr of the surface; its Al is bonded to 1 O of the surface. Within the slab 1 Zr–O bond opened.", "structure_from": "r²SCAN+rVV10 in our DFT code relaxed it, after a search with a learned potential. It's the lowest structure found in which the adsorbate stays whole, and its reactions, which may lead lower, weren't searched for. In that functional it lies at -3.15 eV from the clean slab and the free adsorbate.", "series": ["Core levels after adsorption of compounds of Al on hydroxylated monoclinic ZrO₂(-111), with 4.5 bridging OH per nm², changing the ligands", "Core levels after adsorption of AlMe2(OiPr) on hydroxylated crystalline oxides, changing the oxide", "Core levels after adsorption of AlMe2(OiPr) on monoclinic ZrO₂(-111), changing how the surface is ended"], "slab": "The slab was cut from the bulk crystal, with 3 trilayers, of which the lowest is held. Water was split on it, at places that were sought with the learned potential PET-MAD and ranked in r²SCAN+rVV10. Its back has the same ending, which is held too. Here its cell has 25 H, 79 O, 36 Zr, Al and 5 C in all, on 1.33 nm², which makes 0.75 of the added species per nm². Every OH bridges two Zr, whereas half of those on the like face of HfO₂ are terminal, so the two differ in their sites as well as their cation.", "definition": "A binding energy is the energy that takes one electron out of that atom's core shell, with the other electrons relaxed and the nuclei held, as in the main line of an X-ray photoelectron spectrum (XPS). It counts from the clean face's vacuum level, with the substrate's own lines held where they are on the clean face, as spectra are aligned in practice. A measured spectrum counts from the sample's Fermi level, and so lies several eV lower, so it's the distances between the lines here, the substrate's included, that compare with one. A shift is this line less the other, so that a positive one is a higher binding energy. Its initial-state part is the change in the depth of the shell's Kohn–Sham level without a hole, and its final-state part is the rest, which is negative where the hole is better screened. Satellites, multiplets and vibrations are left out.", "method": "Plane-wave PAW DFT in VASP 6.6.1, in r²SCAN, HSE06 and PBEsol, all on that one structure, with a cutoff of 450 eV, real-space projectors, Gaussian smearing of 0.05 eV, the Γ point, and the Coulomb kernel cut off across the vacuum. The PAW files are H, O, Zr_sv, Al_GW and C. Each energy is the difference of two self-consistent total energies, with and without the hole (ΔSCF). The hole is spherical and has no spin, and the rest of the core is frozen. The runs have no spin. The electron leaves the slab. Our own classical correction turns the thin slab, with a hole in every cell, into a thick solid with one hole. It treats the hole as a charge in a layered dielectric (after Komsa and Pasquarello, Phys. Rev. Lett. 110, 095505, 2013), whose permittivity is the slab's own answer to a field in r²SCAN. With a hole the bands' fillings are held, with few or no empty bands, so VASP's warnings of too few bands and of their order are expected. The energy is minimised until a step gains under 3 meV, or for at most 16 steps (twice, if those still gain over 30), in PBEsol from the ground state's orbitals, and then in each other functional from the last one's. That aims at the state which grows out of the ground state, though where the hole pulls an empty level down, electrons can drift into it. Charges are Bader's, from critic2, and count the hole's own. They're only a rough guide to a shift, since a hole makes its atom's basin swell, and the border between two atoms of one element moves easily. So a species' gain of Bader electrons overstates what the hole draws from the slab, most of all where its atom is bonded to the surface. A bond here is a distance within about 0.4 Å of the sum of two covalent radii.", "scale": "The calculation gives only differences, so each functional is made to match one measured line of each element, which no shift depends on: Al 2p3/2 at 72.7 eV from the Fermi level in aluminium (as given by Preobrajenski et al., 2021), with HSE06 made to match r²SCAN on AlCl3 gas instead; O 1s at 539.9 eV in H2O gas (as given by Ozaki et al., 2016); C 1s at 290.84 eV in CH4 gas (as given by Wang and Chong, 2025); Zr 3d5/2 at 178.8 eV from the Fermi level in zirconium (as given by the X-Ray Data Booklet), with HSE06 made to match r²SCAN on ZrCl4 gas instead. ", "known_errors": "Our lab check was on OH, water and small molecules on oxides, half of them on TiO₂. r²SCAN missed 14 measured shifts between two lines of one element in one sample by 0.30 eV on average, or 11% of their mean size (HSE06 by 0.31 eV and PBEsol by 0.29 eV), and by 1.1 at most, and had the right sign in 14 of the 14 of 0.2 eV or more. It missed 4 distances between lines of unlike elements by 0.34 eV on average, or 0.16% (HSE06 by 0.26 eV and PBEsol by 0.53 eV), and by 0.5 at most. That met our own marks. It had no case like this one, with such a species on this sort of substrate, so these values' errors may be larger. A transition metal's own line in a compound is less sure: r²SCAN missed 6 measured shifts of Ti, Cr, Fe and Co between gases by 0.45 eV on average, or 18% (HSE06 by 0.30 eV). The scale of Al and Zr is set in a metallic crystal, and carries over to other materials less well. On such scales r²SCAN's binding energies of gases were off from measurements by -0.1 to +0.1 eV for Sn, -1.2 to -0.3 eV for Ti, -1.1 to -0.3 eV for Cr, +0.3 to +0.4 eV for Fe and +0.2 to +0.9 eV for Co (at most 0.3%), and no other element was tested. A distance between such a line and another element's has that error too, and shifts between like compounds should be surer. On the molecules by which we chose the PAW files, r²SCAN's shifts differed on average from those of all-electron PySCF, whose whole core relaxes, by 0.15 eV for Al (6%; 6 molecules; 0.09 eV in the final-state part alone), 0.03 eV for O (2%; 8 molecules; 0.05 eV in the final-state part alone), 0.05 eV for C (1%; 10 molecules; 0.03 eV in the final-state part alone) and 0.05 eV for Zr (2%; 4 molecules; 0.05 eV in the final-state part alone). In tests on a few insulators and semiconductors, a line moved by 0.03 eV on average and 0.16 at most with the holes twice as far apart, at the same coverage (21 holes, in PBEsol); by 0.03 eV on average and 0.10 at most with a thicker slab (9 holes, in PBEsol); by 0.01 eV on average and 0.08 at most with a finer k-mesh (15 holes, in PBEsol); by 0.03 eV on average and 0.13 at most with a cutoff of 600 eV and exact projectors (9 holes, in r²SCAN). Between our thin slabs of one compound, the distance of the substrate's own lines from each other varies by up to about 0.4 eV (0.7 in SrTiO₃). No shift of a surface species from a free molecule was checked against measurements, and such a one also has the error of the face's vacuum level. The lines are for this coverage, and include the field of the species in the other cells. In three PBEsol tests outside metals, a quarter of the coverage moved a line by 0.14 to 0.37 eV, or 14 to 27% of the species' change to the vacuum level. A line also depends on its structure: bonds 0.02 Å shorter moved one molecule's Hf 4f by 0.22 eV.", "substrate": {"about": "Its own lines are of a hole on one atom near the clean slab's middle, which is only 5 Å under its outermost atoms, moved by their initial-state shifts to the mean of that element's atoms there.", "binding_energy_eV": {"Zr 3d5/2": {"r²SCAN": 186.1, "HSE06": 186.12, "PBEsol": 185.78}, "O 1s": {"r²SCAN": 534.66, "HSE06": 534.63, "PBEsol": 534.83}}, "standard_deviation_of_those_atoms'_levels_in_r²SCAN_eV": {"Zr": 0.05, "O": 0.22}, "electronic_permittivity_in_the_slab's_middle_in_r²SCAN": 4.9, "change_of_the_vacuum_level_from_the_clean_face's_in_r²SCAN_eV": 0.18}, "lines": [{"line": "Al 2p3/2", "atom": "Al1", "which_is": "Al in AlMe2(OiPr), bonded to O and 2 C, and to O of the surface", "atoms_like_it_with_itself": 1, "bond_lengths_ang": {"O": [1.83], "C": [1.98, 1.99], "surface O": [1.84]}, "height_over_the_clean_face's_outermost_heavy_atom_ang": 1.4, "binding_energy_eV": {"r²SCAN": 77.85, "HSE06": 77.8, "PBEsol": 77.72}, "shifts": [{"from": "free AlMe2(OiPr)'s Al bonded to O and 2 C", "eV": {"r²SCAN": -1.59, "HSE06": -1.63, "PBEsol": -1.65}, "initial-state_part_in_r²SCAN_eV": -0.33, "final-state_part_in_r²SCAN_eV": -1.26}], "in_r²SCAN": {"bader_charge_without_and_with_the_hole_e": [2.39, 2.61], "species'_gain_of_bader_electrons_with_the_hole": 0.22, "correction_for_the_hole's_images_already_included_eV": 2.73}}, {"line": "O 1s", "atom": "O2", "which_is": "O in AlMe2(OiPr), bonded to C and Al, and to Zr of the surface", "atoms_like_it_with_itself": 1, "bond_lengths_ang": {"C": [1.45], "Al": [1.83], "surface Zr": [2.22]}, "height_over_the_clean_face's_outermost_heavy_atom_ang": 0.9, "binding_energy_eV": {"r²SCAN": 536.17, "HSE06": 536.16, "PBEsol": 536.27}, "shifts": [{"from": "the substrate's own line", "eV": {"r²SCAN": 1.51, "HSE06": 1.52, "PBEsol": 1.44}, "initial-state_part_in_r²SCAN_eV": 0.59, "final-state_part_in_r²SCAN_eV": 0.92}, {"from": "free AlMe2(OiPr)'s O bonded to C and Al", "eV": {"r²SCAN": -0.63, "HSE06": -0.59, "PBEsol": -0.65}, "initial-state_part_in_r²SCAN_eV": 0.81, "final-state_part_in_r²SCAN_eV": -1.44}], "in_r²SCAN": {"bader_charge_without_and_with_the_hole_e": [-1.35, -0.8], "species'_gain_of_bader_electrons_with_the_hole": 0.17, "correction_for_the_hole's_images_already_included_eV": 2.66}}, {"line": "C 1s", "atom": "C3", "which_is": "C in AlMe2(OiPr), bonded to 3 H and Al", "atoms_like_it_with_itself": 1, "bond_lengths_ang": {"H": [1.09, 1.1, 1.1], "Al": [1.98]}, "height_over_the_clean_face's_outermost_heavy_atom_ang": 3.2, "binding_energy_eV": {"r²SCAN": 287.91, "HSE06": 287.95, "PBEsol": 288.02}, "shifts": [{"from": "free AlMe2(OiPr)'s C bonded to 3 H and Al (the one at 289.62 eV in r²SCAN, 1.95 Å from its heavy neighbour)", "eV": {"r²SCAN": -1.71, "HSE06": -1.71, "PBEsol": -1.7}, "initial-state_part_in_r²SCAN_eV": -0.74, "final-state_part_in_r²SCAN_eV": -0.97}], "in_r²SCAN": {"bader_charge_without_and_with_the_hole_e": [-0.64, -1.33], "species'_gain_of_bader_electrons_with_the_hole": 0.11, "correction_for_the_hole's_images_already_included_eV": 2.98}}, {"line": "C 1s", "atom": "C4", "which_is": "C in AlMe2(OiPr), bonded to 3 H and Al", "atoms_like_it_with_itself": 1, "bond_lengths_ang": {"H": [1.1, 1.1, 1.1], "Al": [1.99]}, "height_over_the_clean_face's_outermost_heavy_atom_ang": 1.4, "binding_energy_eV": {"r²SCAN": 288.06, "HSE06": 288.1, "PBEsol": 288.12}, "shifts": [{"from": "free AlMe2(OiPr)'s C bonded to 3 H and Al", "eV": {"r²SCAN": -1.48, "HSE06": -1.47, "PBEsol": -1.51}, "initial-state_part_in_r²SCAN_eV": -0.1, "final-state_part_in_r²SCAN_eV": -1.38}], "in_r²SCAN": {"bader_charge_without_and_with_the_hole_e": [-0.66, -1.35], "species'_gain_of_bader_electrons_with_the_hole": 0.12, "correction_for_the_hole's_images_already_included_eV": 2.66}}, {"line": "C 1s", "atom": "C5", "which_is": "C in AlMe2(OiPr), bonded to H, O and 2 C", "atoms_like_it_with_itself": 1, "bond_lengths_ang": {"H": [1.1], "O": [1.45], "C": [1.52, 1.52]}, "height_over_the_clean_face's_outermost_heavy_atom_ang": 1.8, "binding_energy_eV": {"r²SCAN": 290.98, "HSE06": 291.04, "PBEsol": 290.98}, "shifts": [{"from": "free AlMe2(OiPr)'s C bonded to H, O and 2 C", "eV": {"r²SCAN": -0.92, "HSE06": -0.9, "PBEsol": -0.96}, "initial-state_part_in_r²SCAN_eV": 0.28, "final-state_part_in_r²SCAN_eV": -1.2}], "in_r²SCAN": {"bader_charge_without_and_with_the_hole_e": [0.49, -0.59], "species'_gain_of_bader_electrons_with_the_hole": 0.13, "correction_for_the_hole's_images_already_included_eV": 2.76}}, {"line": "C 1s", "atom": "C6", "which_is": "C in AlMe2(OiPr), bonded to 3 H and C", "atoms_like_it_with_itself": 2, "bond_lengths_ang": {"H": [1.09, 1.09, 1.09], "C": [1.52]}, "height_over_the_clean_face's_outermost_heavy_atom_ang": 2.4, "binding_energy_eV": {"r²SCAN": 289.28, "HSE06": 289.3, "PBEsol": 289.27}, "shifts": [{"from": "free AlMe2(OiPr)'s C bonded to 3 H and C", "eV": {"r²SCAN": -1.01, "HSE06": -1.0, "PBEsol": -1.05}, "initial-state_part_in_r²SCAN_eV": 0.03, "final-state_part_in_r²SCAN_eV": -1.04}], "in_r²SCAN": {"bader_charge_without_and_with_the_hole_e": [0.05, -1.09], "species'_gain_of_bader_electrons_with_the_hole": 0.1, "range_of_the_like_atoms'_initial-state_shifts_from_this_one_eV": [0.0, 0.2], "correction_for_the_hole's_images_already_included_eV": 2.85}}, {"line": "Zr 3d5/2", "atom": "Zr7", "which_is": "surface Zr bonded to 6 O, and to O of the species", "atoms_like_it_with_itself": 1, "bond_lengths_ang": {"O": [2.07, 2.15, 2.17, 2.21, 2.22, 2.22], "species O": [2.22]}, "height_over_the_clean_face's_outermost_heavy_atom_ang": -1.2, "binding_energy_eV": {"r²SCAN": 186.3, "HSE06": 186.35, "PBEsol": 185.96}, "shifts": [{"from": "the substrate's own line", "eV": {"r²SCAN": 0.2, "HSE06": 0.23, "PBEsol": 0.17}, "initial-state_part_in_r²SCAN_eV": 0.14, "final-state_part_in_r²SCAN_eV": 0.06}], "in_r²SCAN": {"bader_charge_without_and_with_the_hole_e": [2.69, 2.72], "correction_for_the_hole's_images_already_included_eV": 2.37}}, {"line": "O 1s", "atom": "O8", "which_is": "surface O bonded to H and Zr, and to Al of the species", "atoms_like_it_with_itself": 1, "bond_lengths_ang": {"H": [0.96], "Zr": [2.19], "species Al": [1.84]}, "height_over_the_clean_face's_outermost_heavy_atom_ang": 0.4, "binding_energy_eV": {"r²SCAN": 536.96, "HSE06": 536.92, "PBEsol": 536.94}, "shifts": [{"from": "the substrate's own line", "eV": {"r²SCAN": 2.3, "HSE06": 2.29, "PBEsol": 2.11}, "initial-state_part_in_r²SCAN_eV": 0.91, "final-state_part_in_r²SCAN_eV": 1.39}], "in_r²SCAN": {"bader_charge_without_and_with_the_hole_e": [-1.4, -0.91], "correction_for_the_hole's_images_already_included_eV": 2.56}}], "agreement_of_the_functionals": {"shifts_whose_sign_they_agree_on": 9, "shifts_whose_sign_they_disagree_on": 0, "their_mean_span": "0.07 eV, or 5% of the shifts' mean size"}, "clean_face's_top_atoms'_binding_energies_in_r²SCAN_eV": ["O bonded to H and 2 Zr, 0.0 Å deep: 535.68", "O bonded to H and 2 Zr, 0.3 Å deep: 536.22", "Zr bonded to 7 O, 1.2 Å deep: 186.55", "O bonded to 3 Zr, 1.2 Å deep: 534.07", "Zr bonded to 6 O, 1.7 Å deep: 185.88", "O bonded to 4 Zr, 2.6 Å deep: 534.58", "Zr bonded to 7 O, 2.0 Å deep: 186.24", "O bonded to 3 Zr, 1.8 Å deep: 534.34", "O bonded to 3 Zr, 2.8 Å deep: 534.17"], "structure": {"about": "In Å, with z along the outward normal. The atoms with lines are numbered, and the rest of the species and the slab's nearest atoms follow.", "cell_ang": [[11.97, 0.0, 0.0], [-4.981, 11.115, 0.0], [0.0, 0.0, 25.0]], "atoms": ["Al1 0.00 0.00 0.00", "O2 0.83 1.55 -0.53", "C3 -0.84 0.14 1.79", "C4 1.17 -1.61 -0.05", "C5 1.33 2.59 0.34", "C6 0.18 3.37 0.95", "Zr7 1.42 1.84 -2.65", "O8 -1.55 -0.11 -0.99", "H 0.60 -2.51 -0.30", "H 1.58 -1.83 0.94", "H 2.05 -1.60 -0.71", "H -0.17 0.35 2.63", "H -1.28 -0.84 2.02", "H -1.65 0.87 1.86", "C 2.28 2.01 1.38", "H 2.67 2.80 2.01", "H 3.12 1.51 0.89", "H 1.76 1.29 2.02", "H 1.91 3.27 -0.30", "H -0.48 3.75 0.17", "H -0.39 2.75 1.64", "H 0.57 4.23 1.51", "H -2.36 0.06 -0.49", "O 2.47 1.05 -4.25", "H 2.89 0.28 -1.02", "O 2.86 3.44 -2.65", "O 0.34 3.70 -2.34", "Zr -1.59 0.25 -3.14", "O 0.45 -0.14 -2.52", "O -0.38 1.87 -3.94", "O 3.18 0.84 -1.75", "H -2.68 -2.18 -1.26", "O -0.35 -3.69 -2.34", "H 4.60 -1.59 -0.98", "O 2.92 -1.58 -3.14", "Zr 0.93 -2.17 -3.01", "O -3.57 -0.34 -2.82", "H -2.89 3.80 -1.13", "O -2.63 4.56 -1.66", "O 2.14 -3.98 -2.66", "O -2.69 2.08 -2.87", "O 5.02 -2.34 -1.41", "O -1.19 -1.72 -3.77", "O -3.24 -2.84 -1.69", "Zr 1.61 5.21 -3.06", "Zr 4.21 0.01 -3.43"]}, "run_times": ["the ground state of a slab in VASP, in PBEsol and then r²SCAN and then HSE06, with its answer to a field (146 atoms): 3,884 s on 16 vCPUs (AMD EPYC).", "a core hole of a slab in VASP, in PBEsol and then r²SCAN and then HSE06, 8 runs (146 atoms): 2,065 to 3,047 s each on 16 vCPUs (AMD EPYC, Intel Xeon)."]}